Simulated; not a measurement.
{"formula": "Bi2FeGaO6", "space_group": "Cm", "property": "refractive index and optical absorption", "method": {"name": "r²SCAN+U by independent particles, moved to HSE06's gap, without excitons, local fields, phonons or spin–orbit coupling", "program": "dft", "known_error": "We have no test on magnets, and in our tests on 54 other crystals with direct gaps over 1.2 eV, it missed the refractive index measured below the gap by 3% on average."}, "notes": ["In a magnet one shift for all transitions is crude, and those within an ion's own shell, which colour many such crystals, are missing. If p, d or f levels of Bi form a band edge, spin–orbit coupling mixes them, which can brighten a weak or forbidden transition, though not one that parity forbids.", "Spin–orbit coupling, which is left out, narrows the band gap by an estimated 0.27 eV, and may move the onsets by as much.", "The onsets share the error of HSE06's gap. In our tests on 44 magnetic insulators of 3d metals, HSE06 missed the measured gap, mostly an edge of absorption, by 0.7 eV on average, and was usually too wide.", "The remaining notes are on the crystal's structure and ground state.", "In our tests on oxides, the gap in r²SCAN with a U missed measured ones by 0.5 eV on average, and was about as often too wide as too narrow.", "With spin–orbit coupling a gap in r²SCAN+U is usually too narrow, so it needn't be nearer the real one than the gap without.", "r²SCAN+U can choose the wrong magnetic order, or give one to a crystal that really has none."], "values": {"refractive_index_at_long_wavelengths": 2.29, "electronic_permittivity": 5.22, "refractive_index_at_589_nm": 2.38, "refractive_index_at_589_nm_by_polarisation": {"at 29° from a": 2.29, "along b": 2.43, "at 33° from c": 2.43}, "birefringence_at_long_wavelengths": 0.121, "birefringence_at_589_nm": 0.14, "abbe_number": 17, "onset_of_direct_absorption_at_1_per_μm_eV": 3.58, "onset_above_band_gap_eV": 0.45, "onset_of_direct_absorption_at_10_per_μm_eV": 3.84, "direct_absorption_at_589_nm_per_μm": 0, "efficiency_of_an_ideal_solar_cell_0.5_μm_thick_by_direct_absorption_percent": 0.9}, "structure": {"cell": {"a": 9.554, "b": 7.333, "c": 3.809, "beta": 93.58}, "sites": [["Bi", "4b", 0, 0.2497, 0], ["Fe", "2a", 0.285, 0, 0.4309], ["Ga", "2a", 0.7839, 0, 0.4304], ["O", "2a", 0.092, 0, 0.3791], ["O", "2a", 0.3503, 0, 0.9337], ["O", "2a", 0.5923, 0, 0.3797], ["O", "2a", 0.8481, 0, 0.93], ["O", "4b", 0.3571, 0.2542, 0.4254]], "relaxed_in": "r²SCAN+U (U = 2.5 eV on Fe)", "starting_structure": "a calculated one from the Alexandria database"}, "ground_state": {"method": "r²SCAN+U", "program": "dft", "energy_above_hull_meV_per_atom": 21, "magnetic_order": "antiferromagnetic"}, "notes_on_the_results": {"notes": ["Every transition is moved up by 0.66 eV, which makes the least direct gap 3.13 eV, as in HSE06. That is also its band gap.", "The transition across r²SCAN+U's least direct gap is forbidden or nearly so: its Kane energy 2|p|²/m is under 0.01 eV. The first transition at that point whose mean Kane energy is 1 eV or more lies 1.07 eV higher.", "Direct absorption that is under 1 per μm, but can still matter in a thick piece, begins at the least direct gap of 3.13 eV.", "The polarisations' onsets lie close together: their spread, from where one reaches 1 per μm to where all do, is 0.07 eV.", "Up to 10 eV, the mean ε₂, smoothed, has peaks of 6.8 at 5.6 eV, 7.3 at 6.6 eV and 8.9 at 7.5 eV.", "Sunlight (AM1.5G) offers 1.2 mA/cm² above the band gap of 3.13 eV, of which a film 500 nm thick on a mirror, with no reflection at its front, absorbs 0.3. With only the radiative loss of a perfect absorber with that gap, a film's efficiency would be 0.9%."]}, "run_times": {"this_property": ["HSE06 single point with band energies (20 atoms, 3×3×3 k-mesh, bands at 6 k-points, spin-polarised): 78 s on 16 vCPUs (AMD EPYC).", "r²SCAN+U single point with independent-particle optics, 2 runs (20 atoms, 144 k-points, spin-polarised): 39 s (1 k-point for the optics, 39 empty bands) and 20 min (69 empty bands) on 16 vCPUs (AMD EPYC).", "Together these used 5.7 vCPU-hours."]}}